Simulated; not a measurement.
{"material": "amorphous Ge₃₈As₂₃Te₃₉", "nominal_atomic_percent": {"As": 23.0, "Ge": 38.0, "Te": 39.0}, "how_its_cells_were_made": "A learned potential (a NEP) cooled 6 melts of about 100 atoms (starting temperature 1200 K) at 0.7 K/ps, under 0.3 GPa, and another, PET-MAD, annealed them. VASP, in r²SCAN+rVV10 without spin, then relaxed each glass's atoms and volume at 0 K. The melts were cooled under a load, which was chosen to bring six trial glasses near their measured densities. So fast a quench leaves more disorder than a real glass has, and the composition may really crystallise or unmix.", "cell": "Number 1 of 6. One cell's values scatter about the glass's.", "atoms_in_the_cell": {"As": 22, "Ge": 37, "Te": 38}, "structure": {"method": "A learned potential's quench, last relaxed in r²SCAN+rVV10 by our DFT code.", "cubic_cell_side_angstrom": 14.189, "positions_angstrom": {"As": [[0.24, 12.12, 10.32], [2.63, 4.83, 3.4], [1.76, 4.73, 13.7], [0.11, 5.69, 6.49], [12.35, 13.33, 10.28], [8.67, 3.31, 11.77], [1.49, 2.49, 0.45], [14.08, 4.45, 10.7], [1.66, 6.13, 1.54], [12.53, 12.24, 6.52], [5.61, 3.25, 1.16], [6.2, 1.92, 8.66], [2.19, 7.47, 11.88], [2.82, 11.51, 12.08], [9.1, 13.82, 8.4], [2.78, 11.63, 7.62], [8.11, 2.89, 7.42], [3.94, 7.09, 1.37], [10.52, 2.4, 10.33], [3.16, 9.38, 1.96], [12.44, 2.68, 2.21], [7.58, 1.15, 12.39]], "Ge": [[7.36, 12.05, 7.75], [9.06, 12.77, 1.2], [7.03, 0.79, 4.54], [12.3, 11.19, 13.99], [8.16, 8.27, 6.1], [10.14, 2.41, 3.23], [6.42, 6.58, 12.07], [8.84, 8.16, 14.04], [6.62, 1.19, 2.08], [7.23, 11.44, 12.44], [4.19, 5.75, 7.36], [13.6, 5.09, 13.01], [7.36, 0.28, 10.09], [11.8, 4.51, 9.93], [12.07, 9.78, 6.62], [4.52, 7.59, 5.69], [2.76, 11.22, 5.21], [3.31, 2.87, 2.02], [0.33, 11.53, 7.93], [10.48, 1.79, 7.75], [7.07, 3.15, 5.25], [11.01, 12.23, 8.53], [5.28, 7.11, 9.33], [5.26, 2.13, 13.13], [2.23, 13.01, 14.03], [1.33, 9.62, 12.67], [0.42, 4.22, 4.49], [12.61, 7.35, 12.56], [14.0, 2.03, 11.04], [3.58, 12.55, 2.05], [10.08, 10.32, 3.3], [5.84, 13.35, 6.17], [2.94, 1.07, 13.17], [0.74, 0.47, 3.0], [4.31, 7.63, 13.12], [6.87, 3.73, 10.17], [11.96, 1.05, 12.34]], "Te": [[8.68, 10.97, 5.41], [5.27, 11.39, 4.47], [0.68, 12.07, 3.91], [2.26, 1.21, 10.67], [10.56, 6.45, 11.08], [5.89, 13.31, 0.7], [12.71, 5.16, 2.92], [0.19, 8.94, 7.52], [13.34, 0.98, 8.63], [4.6, 3.59, 5.91], [11.52, 8.41, 4.42], [13.79, 13.58, 14.0], [10.47, 9.69, 8.76], [9.0, 1.55, 1.03], [11.89, 4.82, 7.26], [10.0, 12.42, 12.87], [1.91, 4.47, 7.92], [0.66, 9.56, 1.01], [13.9, 1.81, 5.13], [4.72, 4.29, 11.57], [3.44, 14.11, 7.09], [7.88, 5.37, 8.35], [5.86, 12.33, 10.11], [3.41, 0.74, 3.55], [5.84, 9.09, 7.47], [8.89, 4.59, 4.04], [11.31, 8.03, 0.61], [11.67, 3.46, 13.91], [8.16, 9.04, 11.62], [4.72, 10.25, 13.47], [8.0, 9.91, 1.62], [7.67, 5.91, 0.24], [9.64, 0.36, 4.81], [13.33, 9.87, 11.27], [2.29, 8.66, 4.52], [3.12, 8.66, 9.74], [11.59, 12.24, 2.34], [6.5, 7.31, 4.09]]}}, "density": {"method": "The volume that VASP's r²SCAN+rVV10 gave after the learned potential's quench.", "known_error": "It was about 4% under the measured density in 32 chalcogenide glasses and films.", "g_per_cm3": 5.34}, "thermal_conductivity": {"method": "Calculated by the harmonic theory of Allen and Feldman, in r²SCAN+rVV10 without spin, by our plane-wave PAW DFT code. That relaxed the cell's atoms again at its volume, to 0.003 eV/Å, and found its force constants by perturbation theory, at 300 eV and Γ. They were interpolated to 4×4×4 wavevectors, with the long-ranged forces of the Born charges. A mode's diffusivity sums its couplings to the others by the heat flux, and we gave that sum's delta function a Gaussian's standard deviation of 0.39 meV, which is four spacings of the lower half of the modes. The modes have Bose–Einstein statistics, and the structure is frozen at every temperature. Anharmonicity, the long free paths of sound waves, any electrons' heat and a film's interfaces are left out.", "known_error": "It usually reads low, and it failed its check on changes. For about 35 chalcogenide glasses and films at room temperature, it gave a median of about 0.75 of the measured value, and 0.6 to 1.15 for eight in ten. Most bulk selenides read about 0.7, as did Ge₂Sb₂Te₅, the best-measured film, while one laboratory's films and two Te-rich glasses mostly read high. It followed the changes among bulk Ge–Ga–Se glasses, but among like tellurides it did worse than assuming none. Other temperatures are unchecked, and many such glasses soften or crystallise below 600 K.", "at_300_k_w_per_m_k": 0.162, "along_x_y_and_z_at_300_k_w_per_m_k": [0.162, 0.144, 0.181], "by_temperature_w_per_m_k": {"100 K": 0.148, "150 K": 0.157, "200 K": 0.16, "250 K": 0.161, "300 K": 0.162, "400 K": 0.163, "500 K": 0.164, "600 K": 0.164}}, "dielectric_response": {"method": "Perturbation theory in r²SCAN+rVV10 by our DFT code, on one shifted k-point, with the ions' part from the harmonic modes at Γ. One soft mode can dominate that part in a cell.", "known_error": "These weren't checked against measurements, and defect levels in a quenched cell's gap can inflate them. In 99 chalcogenide cells the electronic constant was a median 6% above that of a method in VASP, and the static one 9%. In this cell, the program warned that the k-points may be too few for this response.", "electronic_dielectric_constant": 18.2, "static_dielectric_constant": 27.2, "mean_born_charges_e": {"As": -0.35, "Ge": 1.93, "Te": -1.67}}, "run_times": ["r²SCAN+rVV10 relaxation, perturbation theory with a field and Allen–Feldman sums in our DFT code (97 atoms): 1,035 s on 16 vCPUs (AMD EPYC)."]}